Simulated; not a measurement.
{"formula": "PdGeS3", "space_group": "C2/m", "property": "point defect", "of": {"defect": "Pm on Pd's site"}, "method": {"name": "r²SCAN+rVV10 supercell at one k-point, searched from several starting structures in PBEsol, corrected for its size, and set against HSE06's band edges, with the 4f electrons of Pm held in the core, as many as Pm³⁺ has", "program": "VASP 6.6.1, with our DFT code for the band edges and the permittivity, and pydefect 0.10.1 for the correction", "known_error": "This sort of defect wasn't checked systematically, but donors' levels deeper than 0.1 eV were 0.4 eV from measured ones on average, and anion vacancies' 0.6 eV; any level at which the 4f shell of Pm gains or loses an electron is missing, and so is any charge that needs one; formation energies were 0.5 eV off for Schottky and Frenkel pairs, nearly all in halides, and a like calculation of neutral oxygen vacancies was 0.8 eV off."}, "notes": ["Charges from +1 to −1 were calculated, in a supercell of 50 atoms whose images lie 9.9 Å apart. There, at one mean-value k-point, away from Γ, VASP relaxed eight defect structures with PBEsol, and then, with r²SCAN+rVV10, the best at each charge that the defect held. A relaxation stops, often at its first step in the second functional, once it is predicted to gain under 4 meV more in the first or 8 meV in the second, and that gain is counted. One that runs out of steps may have up to 50 meV left. The size correction (after Kumagai and Oba) uses a static permittivity of 5.9 to 11.2 by axis.", "Only the nearest neighbours are listed, so longer bonds may be left out.", "The remaining notes are on the crystal's structure and ground state.", "The gap in r²SCAN+rVV10 is typically 20 to 30% too narrow, by our tests."], "caution": "Some of these results are doubtful; see the notes after them.", "values": {"stable_charges": null, "transition_levels": null, "formation_energy_with_fermi_level_at_valence_band_top_eV": null, "formation_energy_with_fermi_level_in_mid_gap_eV": null}, "structure": {"cell": {"a": 14.185, "b": 3.462, "c": 9.102, "beta": 106.76}, "sites": [["Pd", "4i", 0.1137, 0, 0.4724], ["Ge", "4i", 0.4145, 0, 0.1917], ["S", "4i", 0.1289, 0, 0.9679], ["S", "4i", 0.3227, 0, 0.3543], ["S", "4i", 0.4221, 0, 0.7073]], "relaxed_in": "r²SCAN+rVV10", "starting_structure": "a calculated one from the Materials Project"}, "ground_state": {"method": "r²SCAN+rVV10", "program": "our DFT code", "energy_above_hull_meV_per_atom": 0, "magnetic_order": "none"}, "notes_on_the_results": {"notes": ["The band edges are HSE06's, by our DFT code, 2.2 eV apart. Aligned by the mean electrostatic potential, HSE06's valence-band top lies 0.54 eV below r²SCAN+rVV10's, and its conduction-band bottom 0.36 eV above r²SCAN+rVV10's, whose gap is 1.32 eV with the supercell's settings. Unless it is said below, a deep level stays put while those edges move, so its depth changes by that edge's shift.", "The defect's levels aren't settled, since at a charge of −1 the whole cell rearranged. Started from the same rearrangement, the perfect supercell gains nothing that matters in PBEsol, so the rearrangement is the defect's own, and reaches too far for this cell.", "The study goes on without counting those runs of the defect, so none of the numbers below is settled. That leaves no calculated state at a charge of −1, though one there may be stable. It may lie far lower, so any formation energy below may be far too high, and any charge beyond those that were calculated is a guess. As the Fermi level rises through the gap, the defect's charge goes from +1 to 0. (+1/0) lies 1.53 eV above the valence-band top and 0.70 eV below the conduction-band bottom: its electron traps itself on a single Pd (one with 4 S neighbours). That comes from the closed shell's own orbital, counted from the band edge, which avoids the self-interaction that spreads such a carrier. This level moves with that edge, so HSE06's shift is no part of its depth. In our tests an electron that spreads this far over its neighbours came out up to 1 eV deeper than in HSE06, where that charge often wasn't stable. A missing state could only deepen the donor level.", "At a charge of +1, it has 4 S at 2.69 to 2.72 Å and 1 Pd at 2.82 Å, where Pd had 4 S at 2.34 Å, and lies 0.6 Å off the site. At a charge of 0 the defect has the trapped electron. 46% of its orbital is on one Pd, with 36% in all on four S nearby. The Pd's 4 bonds to S, of 2.35 Å, lengthen by between 0.04 and 0.17 Å. The Pd moves 0.30 Å relative to those neighbours.", "Formation energy, not settled: 1.86 eV with the Fermi level in mid-gap (0.74 eV at the valence-band top and 2.27 eV at the conduction-band bottom), under the conditions of growth that favour the defect most, with chemical potentials, counted from the elements at 0 K, of −5.74 eV for Pm and −0.64 eV for Pd, in equilibrium with solid GeS₂ from the Materials Project, solid PdGeS (structure by analogy) and solid Pm₄Ge₃S₁₂ (structure by analogy).", "At a charge of 0 the defect can capture a hole from the valence-band top, which frees 1.53 eV. Its luminescence isn't settled, since its levels aren't, so these numbers are only for information. The atoms then move, by 6.9 amu^½ Å in mass-weighted distance, and give 0.39 eV to phonons, so the emission peaks at 1.14 eV. By the forces that set off that motion, the phonons' mean energy is 27 meV, and so the Huang–Rhys factor is 14. That makes the band 0.24 eV wide at half its height in the cold, and 0.35 eV at 300 K. The two states' parabolas cross 0.84 eV up, which is the classical barrier to capture without light. Any error in HSE06's gap passes into these energies.", "At a charge of −1 at least one starting structure didn't settle, or rearranged the whole cell, and is left out. The 4f electrons of Pm are held in the core, so any band edge, level or trapping that they would bring is left out.", "These further numbers aren't settled. A state at a charge of −1 isn't counted, since the whole cell rearranged. If it is counted, then by r²SCAN+rVV10's own states, at +1, 0 and −1, without the trapped one, (+1/−1) lies 0.83 eV below the conduction-band bottom."]}, "run_times": {"this_property": ["Our DFT code, r²SCAN single point, 2 runs (10 atoms): 12 s (60 k-points) and 22 s (225 k-points) on 4 vCPUs (AMD EPYC).", "Our DFT code, r²SCAN single point with band energies (10 atoms, 60 k-points, bands at 104 k-points): 7 s on 16 vCPUs (AMD EPYC).", "Our DFT code, r²SCAN single point with band energies, 3 runs (10 atoms): from 9 s (96 k-points, bands at 4 k-points) to 12 s (60 k-points, bands at 52 k-points) on 4 vCPUs (AMD EPYC), summing to 33 s.", "Our DFT code, HSE06 single point with band energies (10 atoms, 81 k-points, bands at 5 k-points): 1.8 min on 16 vCPUs (AMD EPYC).", "Our DFT code, r²SCAN DFPT Γ-point phonons, permittivity and Born charges with their ground state (10 atoms, 81 k-points, 192-point k-mesh for the density and further k-points of its own for the field's response): 65 s on 16 vCPUs (AMD EPYC).", "pydefect, finite-size charge corrections, 14 runs: 3 to 5 s each on 4 vCPUs, summing to 48 s.", "Its runs, timed or not, include those on the perfect crystal, and any on an element, but not those behind its hull of competing phases."]}}